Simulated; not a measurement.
{"material": "amorphous SiO₂/largely crystalline HfO₂ with an oxide layer of 75% Tl and 25% La", "family": "dipole layers between amorphous silica and largely crystalline hafnia", "design": {"dopant": "Tl", "codopant": "La", "share": 25}, "added_cations_1e14_per_cm2": {"La": 1.81, "Tl": 5.44}, "method": "Learned potentials made this structure. NEP89 quenched the two films, and PET-MAD relaxed them, and then, with every mass set to 25 u, melted the middle of the stack at 5000 K, held it at 3200 K for 4.5 ps, cooled it to 1400 K in 9 ps and then to 100 K, and relaxed it. r²SCAN at 500 eV (PAW, Γ point, dipole correction) then relaxed it for up to 12 steps, towards 0.12 eV/Å. Atoms tagged 0 stayed where the potentials put them, and those tagged 2 moved as one body. The undoped stacks' and crystalline oxides' values were calculated beforehand in the DFT code, with the same PAW files. A threshold shift is the vacuum step of a blank, which is the same stack with a layer of HfO₂, less this stack's.", "check_against_measurements": "This method missed its check: for six elements, differences between mean shifts were 0.32 V off, where 0.25 was allowed and predicting no change gives 0.44. That supports a large change's direction, and not its size. The other quantities are unchecked. No measured shift was compared for Tl.", "limits": "There is no silicon channel, gate metal or fixed charge, and the layer was put at the interface by hand. The potentials have no explicit long-range electrostatics. PET-MAD's energies favour large dipoles more than r²SCAN's do, so it probably exaggerates differences between layers. The slab's free faces can set its gap. The melt's height is fixed by an assumed volume for each oxide, which the added thickness mostly repeats.", "note": "This is one small glass. Its step scatters from glass to glass by 0.6 to 1.2 V, depending on the layer, so only the mean of many is a prediction. A state's shares are as the DFT code divides it among the atoms, and another division would give other shares.", "zero_of_the_shifts": "The blank only adds HfO₂ to HfO₂, which should shift nothing, yet its vacuum step lies 0.26 ± 0.05 V from that of the stack with no layer, for an unknown cause. So the zero of these shifts is unsure by about that much, and those from the blank were mostly more negative than the measured ones.", "threshold_shift_of_all_cells_V": {"mean": -1.09, "standard_error": 0.087, "cells": 125, "mean_from_the_stack_with_no_layer": -0.82}, "r2SCAN": {"vacuum_step_hafnia_less_silica_eV": -0.315, "slab_gap_eV": 3.025, "highest_filled_state_shares": {"Si": 0.01, "O": 0.61, "Hf": 0.03, "Tl": 0.34, "La": 0.01}, "lowest_empty_state_shares": {"Si": 0.28, "O": 0.48, "Hf": 0.0, "Tl": 0.23, "La": 0.01}, "threshold_shift_V": -1.707, "largest_force_left_eV_per_angstrom": 0.101, "dopants": {"La": {"effective_coordination_number": 4.29, "oxygen_bond_angstrom": 2.342, "share_of_its_oxygens_on_Si": 0.38, "share_of_its_oxygens_on_Hf": 0.62}, "Tl": {"effective_coordination_number": 2.86, "oxygen_bond_angstrom": 2.587, "share_of_its_oxygens_on_Si": 0.75, "share_of_its_oxygens_on_Hf": 0.38}}, "Si_O_Si_bridges": 42, "oxygens_on_one_Si": 11, "O_O_bonds": 0}, "structure_from_the_learned_potentials": {"cell_angstrom": [10.5, 10.5, 29.0], "elements": "Si O O Si O O Si O O O O O O O O O O O Si Si O Si O O O O Si Si O O Si O O Si Si O Si O Si Si O O O O Si Si O O O O O O O Si Si O O O Si Si Si O O Si O O O Si O O O Si O Hf Hf O Hf O O O Hf O O Hf O O O O O O Hf Hf Hf O O O O Hf O Hf Hf O O Hf Hf O O Hf O Hf Hf O Hf O Hf O Hf O O O O O Hf O O Hf O O O Hf O O O O O O O O O O O Hf O Hf Tl O Tl Tl La La O Tl O O O O Tl Tl", "tags": "11011001011100100110111101100100010001010000011110010010001101101000101011122212211221222112121122221112122112222112111122112212112121122122111211111111111111", "positions_angstrom": [[3.173, 8.163, 10.173], [1.587, 8.117, 9.844], [6.627, 9.704, 5.274], [1.514, 7.085, 14.269], [8.163, 6.107, 13.274], [6.718, 4.893, 7.468], [4.509, 2.993, 8.181], [5.883, 2.883, 9.016], [7.6, 8.615, 7.565], [4.334, 3.828, 14.251], [0.548, 1.72, 12.4], [3.676, 6.746, 9.595], [5.556, 5.339, 5.13], [1.045, 4.351, 5.791], [3.926, 9.527, 9.633], [8.348, 3.036, 8.131], [1.243, 9.675, 5.404], [7.517, 4.657, 10.051], [3.014, 9.204, 12.856], [0.204, 8.68, 6.181], [1.855, 3.825, 13.342], [4.368, 2.503, 15.37], [1.774, 1.449, 10.025], [3.416, 8.077, 11.757], [4.457, 6.346, 7.25], [9.842, 4.105, 12.708], [2.884, 4.56, 14.355], [7.862, 9.688, 6.35], [9.864, 2.401, 6.094], [1.887, 8.635, 13.912], [4.021, 10.445, 8.29], [7.293, 3.114, 5.682], [2.915, 6.08, 5.157], [0.698, 2.669, 9.659], [3.371, 5.82, 8.313], [4.822, 3.277, 6.601], [7.117, 3.914, 8.711], [2.814, 6.14, 13.938], [1.555, 5.878, 6.047], [0.738, 3.373, 12.294], [3.652, 4.265, 8.73], [3.831, 10.454, 5.17], [1.917, 5.953, 7.628], [3.85, 1.557, 8.38], [6.113, 4.17, 6.129], [1.042, 0.645, 11.224], [6.702, 7.852, 10.102], [9.787, 4.929, 15.169], [5.537, 1.455, 14.989], [1.891, 1.73, 6.023], [5.171, 9.845, 7.309], [9.802, 2.057, 10.069], [8.015, 0.734, 6.839], [0.844, 2.901, 6.527], [9.568, 5.456, 13.637], [9.223, 9.119, 5.672], [2.683, 10.059, 7.455], [0.941, 3.118, 8.141], [0.231, 8.834, 9.402], [7.802, 8.107, 9.067], [2.395, 0.167, 5.968], [2.422, 4.542, 15.927], [0.262, 6.578, 13.33], [8.362, 2.306, 6.66], [0.052, 10.014, 10.518], [4.749, 7.971, 5.251], [0.517, 7.113, 5.789], [4.431, 6.442, 5.636], [9.312, 7.996, 9.594], [0.293, 8.938, 7.788], [1.126, 3.817, 10.775], [5.069, 9.499, 5.709], [4.475, 7.397, 16.435], [8.136, 2.462, 19.946], [9.175, 0.265, 17.958], [3.674, 9.161, 22.05], [4.791, 7.413, 22.339], [6.156, 0.41, 23.811], [4.678, 5.358, 18.609], [3.672, 5.667, 22.051], [4.789, 0.412, 22.336], [4.671, 3.248, 16.772], [3.105, 2.085, 18.562], [7.455, 9.156, 23.44], [3.674, 2.164, 22.049], [2.186, 6.033, 18.267], [8.924, 5.659, 22.051], [6.2, 2.156, 21.853], [8.599, 0.406, 23.862], [10.056, 3.696, 20.235], [8.853, 7.503, 18.591], [2.206, 9.16, 23.444], [0.833, 5.337, 19.706], [3.35, 3.914, 23.863], [0.802, 0.784, 18.023], [7.753, 9.164, 17.965], [8.599, 3.904, 23.861], [4.789, 3.915, 22.337], [8.604, 7.408, 23.868], [7.451, 2.155, 23.437], [3.592, 0.12, 18.794], [1.061, 7.056, 15.8], [1.038, 3.719, 17.943], [2.203, 2.162, 23.439], [3.892, 7.31, 18.292], [0.907, 3.912, 23.813], [8.926, 9.156, 22.05], [0.887, 9.364, 19.764], [2.588, 8.742, 18.956], [10.043, 7.408, 22.342], [10.039, 3.907, 22.338], [0.954, 9.151, 21.86], [7.454, 5.657, 23.44], [10.254, 8.949, 18.146], [6.468, 9.356, 19.72], [3.355, 7.414, 23.87], [1.235, 2.142, 19.605], [5.109, 9.225, 18.233], [2.32, 3.983, 20.036], [10.112, 0.548, 20.201], [6.202, 9.154, 21.856], [6.162, 7.408, 23.813], [3.21, 4.014, 17.983], [6.903, 3.939, 19.859], [6.157, 3.911, 23.811], [2.203, 5.663, 23.443], [10.475, 7.382, 20.192], [0.95, 2.156, 21.855], [7.334, 6.283, 17.953], [0.583, 5.274, 16.638], [6.202, 5.658, 21.855], [7.637, 7.564, 20.154], [0.952, 5.656, 21.857], [9.415, 0.437, 16.022], [9.966, 5.826, 18.176], [3.35, 0.414, 23.861], [8.923, 2.155, 22.047], [4.971, 0.242, 20.243], [0.912, 7.407, 23.818], [0.908, 0.412, 23.812], [8.774, 2.274, 18.12], [6.399, 5.848, 19.641], [5.018, 7.428, 20.117], [10.04, 0.406, 22.338], [4.789, 1.5, 12.497], [4.285, 9.72, 13.639], [8.07, 2.515, 15.563], [8.038, 2.552, 11.432], [1.352, 0.392, 15.796], [5.224, 9.539, 15.844], [2.878, 1.906, 15.137], [6.22, 5.597, 15.824], [2.193, 0.419, 20.243], [7.557, 0.562, 19.668], [2.21, 10.351, 12.033], [3.359, 10.299, 16.743], [5.971, 5.728, 11.575], [8.318, 8.35, 12.584]]}, "structure_after_r2SCAN": {"cell_angstrom": [10.5, 10.5, 29.0], "elements": "Si O O Si O O Si O O O O O O O O O O O Si Si O Si O O O O Si Si O O Si O O Si Si O Si O Si Si O O O O Si Si O O O O O O O Si Si O O O Si Si Si O O Si O O O Si O O O Si O Hf Hf O Hf O O O Hf O O Hf O O O O O O Hf Hf Hf O O O O Hf O Hf Hf O O Hf Hf O O Hf O Hf Hf O Hf O Hf O Hf O O O O O Hf O O Hf O O O Hf O O O O O O O O O O O Hf O Hf Tl O Tl Tl La La O Tl O O O O Tl Tl", "tags": "11011001011100100110111101100100010001010000011110010010001101101000101011122212211221222112121122221112122112222112111122112212112121122122111211111111111111", "positions_angstrom": [[3.17, 8.157, 10.178], [1.584, 8.098, 9.841], [6.627, 9.704, 5.274], [1.296, 7.001, 14.248], [7.985, 6.008, 13.258], [6.718, 4.893, 7.468], [4.509, 2.993, 8.181], [5.89, 2.873, 8.994], [7.6, 8.615, 7.565], [4.082, 3.737, 14.4], [0.43, 1.644, 12.364], [3.673, 6.743, 9.592], [5.556, 5.339, 5.13], [1.045, 4.351, 5.791], [3.918, 9.519, 9.626], [8.348, 3.036, 8.131], [1.243, 9.675, 5.404], [7.506, 4.633, 10.062], [2.887, 9.122, 12.881], [0.204, 8.68, 6.181], [1.652, 3.756, 13.394], [4.051, 2.435, 15.538], [1.723, 1.416, 10.024], [3.399, 8.058, 11.763], [4.457, 6.346, 7.25], [9.658, 3.98, 12.705], [2.634, 4.48, 14.456], [7.862, 9.688, 6.35], [9.864, 2.401, 6.094], [1.661, 8.522, 13.786], [4.021, 10.445, 8.29], [7.293, 3.114, 5.682], [2.915, 6.08, 5.157], [0.64, 2.629, 9.647], [3.371, 5.82, 8.313], [4.822, 3.277, 6.601], [7.117, 3.914, 8.711], [2.609, 6.054, 13.998], [1.555, 5.878, 6.047], [0.585, 3.301, 12.303], [3.652, 4.265, 8.73], [3.831, 10.454, 5.17], [1.917, 5.953, 7.628], [3.85, 1.557, 8.38], [6.113, 4.17, 6.129], [1.01, 0.592, 11.219], [6.695, 7.832, 10.096], [9.58, 4.849, 15.172], [5.219, 1.365, 15.204], [1.891, 1.73, 6.023], [5.171, 9.845, 7.309], [9.736, 2.001, 9.98], [8.015, 0.734, 6.839], [0.844, 2.901, 6.527], [9.378, 5.333, 13.63], [9.223, 9.119, 5.672], [2.683, 10.059, 7.455], [0.941, 3.118, 8.141], [0.22, 8.795, 9.399], [7.793, 8.087, 9.065], [2.395, 0.167, 5.968], [2.11, 4.51, 16.007], [0.068, 6.455, 13.292], [8.362, 2.306, 6.66], [0.02, 9.972, 10.509], [4.749, 7.971, 5.251], [0.517, 7.113, 5.789], [4.431, 6.442, 5.636], [9.311, 7.938, 9.559], [0.293, 8.938, 7.788], [1.008, 3.763, 10.798], [5.069, 9.499, 5.709], [4.089, 7.341, 16.574], [7.707, 2.411, 20.033], [8.737, 0.234, 18.006], [3.235, 9.138, 22.142], [4.352, 7.39, 22.431], [5.717, 0.387, 23.904], [4.253, 5.322, 18.743], [3.233, 5.644, 22.143], [4.35, 0.389, 22.429], [4.323, 3.193, 16.936], [2.676, 2.058, 18.679], [7.016, 9.132, 23.532], [3.235, 2.141, 22.141], [1.766, 6.011, 18.334], [8.485, 5.636, 22.143], [5.761, 2.133, 21.945], [8.16, 0.383, 23.954], [9.62, 3.672, 20.303], [8.414, 7.479, 18.665], [1.767, 9.137, 23.536], [0.383, 5.313, 19.776], [2.911, 3.891, 23.955], [0.355, 0.794, 18.088], [7.296, 9.13, 18.001], [8.16, 3.881, 23.953], [4.35, 3.892, 22.429], [8.165, 7.385, 23.96], [7.012, 2.132, 23.53], [3.167, 0.089, 18.914], [0.782, 7.043, 15.76], [0.638, 3.722, 18.006], [1.764, 2.139, 23.531], [3.463, 7.279, 18.414], [0.468, 3.889, 23.905], [8.487, 9.132, 22.142], [0.448, 9.332, 19.866], [2.139, 8.715, 19.036], [9.604, 7.384, 22.434], [9.6, 3.884, 22.43], [0.516, 9.128, 21.952], [7.015, 5.634, 23.532], [9.811, 8.94, 18.244], [6.045, 9.326, 19.836], [2.916, 7.391, 23.962], [0.806, 2.122, 19.698], [4.67, 9.16, 18.373], [1.883, 3.981, 20.118], [9.681, 0.538, 20.281], [5.763, 9.131, 21.948], [5.723, 7.385, 23.905], [2.816, 3.975, 18.098], [6.505, 3.914, 19.969], [5.718, 3.888, 23.903], [1.764, 5.64, 23.535], [10.025, 7.343, 20.273], [0.511, 2.133, 21.947], [6.901, 6.244, 18.055], [0.282, 5.302, 16.707], [5.762, 5.634, 21.947], [7.215, 7.54, 20.24], [0.513, 5.633, 21.949], [9.01, 0.4, 16.079], [9.578, 5.857, 18.179], [2.911, 0.39, 23.954], [8.484, 2.132, 22.139], [4.554, 0.221, 20.34], [0.473, 7.384, 23.91], [0.469, 0.389, 23.904], [8.298, 2.237, 18.186], [5.973, 5.81, 19.754], [4.585, 7.396, 20.231], [9.601, 0.383, 22.43], [4.7, 1.392, 12.708], [4.096, 9.602, 13.78], [7.74, 2.531, 15.678], [7.945, 2.4, 11.364], [1.002, 0.37, 15.916], [4.932, 9.453, 16.038], [2.559, 1.878, 15.254], [5.836, 5.561, 15.93], [1.746, 0.387, 20.327], [7.14, 0.508, 19.753], [2.178, 10.321, 12.036], [2.992, 10.283, 16.864], [5.925, 5.622, 11.639], [8.346, 8.253, 12.602]]}, "run_times": ["melt and quench of 2 cells with the learned potential PET-MAD, 64 runs (158 atoms): 2,806 to 4,915 s each on 4 vCPUs (AMD EPYC, Intel Xeon).", "r²SCAN relaxation, 125 runs (158 atoms): 82 to 870 s each on 16 vCPUs (AMD EPYC, Intel Xeon).", "HSE06 single point, 4 runs (158 atoms): 416 to 994 s each on 16 vCPUs (AMD EPYC, Intel Xeon)."]}